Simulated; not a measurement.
{"formula": "AgZn6Al", "space_group": "P4/mmm", "property": "plasma frequency and Fermi velocity", "method": {"name": "r²SCAN", "program": "The DFT code and BoltzTraP2 26.3.1", "known_error": "In our tests on 28 metals, its plasma frequencies missed the measured ones by 13% in the median and were mostly too high, most of all in the magnets Fe and FeSn, at 1.7 and 2.6 times the measured."}, "notes": ["BoltzTraP2 interpolated the bands from 2652 irreducible k-points. The sums over the Fermi surface are at 300 K, without spin–orbit coupling. The plasma frequency is Drude's, unscreened. All electrons are taken to have one mean free path λ, which isn't calculated. Correlations that make electrons heavier are left out."], "structure": {"cell": {"a": 5.538, "c": 3.867}, "sites": [["Ag", "1a", 0, 0, 0], ["Zn", "2f", 0, 0.5, 0], ["Zn", "4k", 0.2531, 0.2531, 0.5], ["Al", "1c", 0.5, 0.5, 0]], "relaxed_in": "r²SCAN", "starting_structure": "a calculated one from the Alexandria database"}, "values": {"plasma_frequency_eV": 8.24, "rms_fermi_velocity_1e5_m_per_s": 11.7, "resistivity_times_mean_free_path_1e-16_ohm_m2": 8.93, "lowest_plasma_frequency_eV": 7.91, "highest_plasma_frequency_eV": 8.87, "resistivity_times_mean_free_path_along_best_axis_1e-16_ohm_m2": 7.99, "resistivity_times_mean_free_path_along_worst_axis_1e-16_ohm_m2": 9.48}, "ground_state": {"method": "r²SCAN", "program": "dft", "energy_above_hull_meV_per_atom": 45, "magnetic_order": "none"}, "notes_on_the_results": {"notes": ["The plasma frequency is 7.91 eV in the ab plane and 8.87 along c, with a root mean square of 8.24. On their own k-mesh, these sums have 0.28 states per eV and atom at the Fermi level.", "The resistivity times λ is 9.48 × 10⁻¹⁶ Ω m² in the ab plane and 7.99 along c, with a harmonic mean of 8.93."]}, "run_times": {"this_property": ["r²SCAN single point with band energies, 2 runs (8 atoms, 350 k-points): 10 s (bands at 70 k-points) and 14 s (bands at 180 k-points) on 4 vCPUs (AMD EPYC).", "r²SCAN single point with band energies, 9 runs (8 atoms, 350 k-points): from 7 s (bands at 420 k-points) to 16 s (bands at 884 k-points) on 16 vCPUs (AMD EPYC), summing to 1.8 min.", "BoltzTraP2, band interpolation and Boltzmann transport, 5 runs (8 atoms, 7 bands): from 12 s (420 irreducible k-points) to 54 s (2,652 irreducible k-points) on 4 vCPUs (AMD EPYC), summing to 1.9 min.", "Together these used 38 vCPU-minutes."]}}